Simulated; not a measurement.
{"formula": "Ba2AuZnN", "space_group": "P2_1/m", "property": "Mössbauer parameters", "of": {"nucleus": "197Au"}, "method": {"name": "r²SCAN+rVV10", "program": "dft", "known_error": "Those of linear gold(I) were 11 to 38% too small, and those of square-planar gold(III) up to 1.9 mm/s off, most of all where the measured one is near zero."}, "notes": ["Spin–orbit coupling is left out, which can move the gradients at and beside Au. In our tests it moved some heavy elements' by next to nothing, and Bi's in Bi₂Se₃ by over half.", "The line was fitted to shifts from −1.47 to +2.45 mm/s, so one outside that range may be further off."], "values": {"sites": {"Au": {"isomer_shift_mm_per_s": null, "quadrupole_splitting_mm_per_s": -4.14, "Vzz_1e21_V_per_m2": -36.0, "asymmetry": 0.72, "Vzz_axis": "along b"}}}, "structure": {"cell": {"a": 7.015, "b": 4.376, "c": 8.93, "beta": 109.28}, "sites": [["Ba", "2e", 0.1636, 0.25, 0.3722], ["Ba", "2e", 0.2161, 0.25, 0.969], ["Au", "2e", 0.6529, 0.25, 0.3094], ["Zn", "2e", 0.5418, 0.25, 0.7268], ["N", "2e", 0.8294, 0.25, 0.8283]], "relaxed_in": "r²SCAN+rVV10", "starting_structure": "a calculated one from the Alexandria database"}, "ground_state": {"method": "r²SCAN+rVV10", "program": "dft", "energy_above_hull_meV_per_atom": 53, "magnetic_order": "none"}, "notes_on_the_results": {"notes": ["The parameters are for atoms at rest. Velocities are for the γ ray of 77.3 keV. The splitting has the sign of eQVzz, for the ground level's tabulated quadrupole moment Q of +547 mb (Stone, IAEA, INDC(NDS)-0833, 2021).", "At Au the isomer shift comes out as +6.59 mm/s.", "By Löwdin's projections in the DFT code, Au's d orbitals hold 9.74 electrons, and dxy + dx²−y² − (dxz + dyz)/2 − dz² is +0.02, with z along the axis of Vzz. These counts move charge from anions to cations, so they compare only between sites with like neighbours, and to about 0.03 electron. A positive imbalance makes Vzz more positive, but uneven p orbitals, which aren't counted, often outweigh it.", "The isomer shift is against a source in Pt, from the density at the nucleus by a straight line that is fitted to the measured shifts of 12 sites. It misses those by nearly a fifth of their range, so the shift isn't given as a value."]}, "run_times": {"this_property": ["r²SCAN+rVV10 single point with electric field gradients (10 atoms, 1,540 k-points): 44 s on 16 vCPUs (Intel Xeon).", "r²SCAN+rVV10 single point with electric field gradients on a coarser k-mesh as a check (10 atoms, 700 k-points): 70 s on 4 vCPUs (Intel Xeon).", "r²SCAN+rVV10 single point (10 atoms, 336 k-points): 20 s on 16 vCPUs (AMD EPYC).", "Together these used 22 vCPU-minutes."]}}